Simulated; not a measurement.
{"formula": "W3Al8", "space_group": "C2/m", "property": "orbital make-up of the electronic states", "method": {"name": "r²SCAN, with Löwdin's projections of the states", "program": "our DFT code", "known_error": "In our tests on 61 crystals, our DFT code and VASP agreed within 0.05 eV on a centre and 1 point on a share nine times in ten, but another choice of orbitals often changes a share by 10 to 60% of itself, and typically moves a centre by 0.1 eV, or by 0.3 for an early metal's d and 0.7 for a metal's p."}, "notes": ["Our DFT code projects the states on free atoms' orbitals, made orthogonal by Löwdin's method, and our own script averages over energy, so counts and shares are approximate.", "A shell's centre is the mean energy of the middle 80% of its filled states, over all its element's atoms, and its marks are the means around their 10% and 90% points. Its count includes its share of the bonds, so a formally empty shell has one too.", "Energies are from the Fermi level, and states are counted down to −17 eV. A shell may have gaps between its marks, so its centre is a mean and needn't be a level. Weight in a distant band can pull a mark far out, and the centre too.", "Densities of states are of both spins, and are converged to about 5%, except beside narrow peaks and in dips. Those at the Fermi level are averaged over about 0.1 eV, so beside a steep edge they take in its tail.", "The rest of the states lies in shells that aren't named, such as most elements' outer s, or in no orbital, as between the atoms. Most metals' empty p shells aren't projected on, so their neighbours' counts and shares take in part of that weight.", "These states are calculated without spin–orbit coupling, which would split W 5d."], "structure": {"cell": {"a": 9.111, "b": 3.659, "c": 10.019, "beta": 101}, "sites": [["W", "2a", 0, 0, 0], ["W", "4i", 0.0947, 0, 0.6575], ["Al", "4i", 0.1859, 0, 0.2765], ["Al", "4i", 0.2722, 0, 0.91], ["Al", "4i", 0.367, 0, 0.5429], ["Al", "4i", 0.4609, 0, 0.1802]], "relaxed_in": "r²SCAN", "starting_structure": "a calculated one, made by putting other elements into a structure from the Materials Project or the Crystallography Open Database and relaxing it with the learned potential PET-OMat"}, "values": {"filled_shells": {"W 5d": {"electrons_per_atom": 5.5, "centre_eV": -2.34, "lower_mark_eV": -5.4, "upper_mark_eV": -0.6}, "Al 3p": {"electrons_per_atom": 2.1, "centre_eV": -4.21, "lower_mark_eV": -8.5, "upper_mark_eV": -1.3}}, "states_at_the_fermi_level_per_eV_per_atom": 0.065, "mean_states_per_eV_per_atom_in_ranges_from_the_fermi_level": {"−1.5 to 0 eV": 0.51, "−0.3 to 0 eV": 0.31, "0 to 0.3 eV": 0.031, "0 to 1.5 eV": 0.31}, "shares_at_the_fermi_level_percent": {"W 5d": 51, "Al 3p": 31, "the rest": 18}, "states_at_the_fermi_level_per_eV_per_atom_of_its_element": {"W 5d": 0.12, "Al 3p": 0.027}}, "ground_state": {"method": "r²SCAN", "program": "our DFT code", "energy_above_hull_meV_per_atom": 0, "magnetic_order": "none"}, "notes_on_the_results": {"notes": ["Within 1.5 eV of the Fermi level the density of states, per eV and atom and averaged over about 0.1 eV, is highest (0.91) at −1.30 eV. Within 1.5 eV of the Fermi level it is lowest (0.030) at +0.15 eV."]}, "run_times": {"this_property": ["Our DFT code, r²SCAN single point with density of states (11 atoms, 484 k-points, 2,527-point k-mesh for the density of states): 33 s on 16 vCPUs (AMD EPYC)."]}}